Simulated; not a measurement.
{"property": "capture of carriers at a defect's level", "host": "4H-SiC", "formula": "SiC", "space_group": "P6_3mc", "defect": "Si on a site of C next to an interstitial F", "symbol": "Si_C–F_i", "level": "(+2/+1)", "lies_on": "the quasi-cubic site of C", "method": "Every value is calculated by DFT, and not measured, in our plane-wave PAW DFT code. Each is under its method's name: the screened hybrid HSE06; DD-r²SCAN, which is r²SCAN with a share of 1/ε∞ = 0.151 of unscreened exact exchange; the middle-range hybrid HISS; or plain r²SCAN, whose gap is too narrow. The cell has 160 sites, on r²SCAN's lattice, with a shifted 2×2×2 k-mesh and smooth cutoffs centred on 510 eV (HSE06 and HISS) and 570 eV (DD-r²SCAN and r²SCAN). Each charge's start came from a search of many sites, shapes and spins in r²SCAN and HSE06, on an earlier build. HSE06 relaxed those starts. To find two states that a downhill path joins, one charge's structure is then given the other charge and relaxed. Each method relaxed both states at those spins, and followed each along the line through the minima, with closed shells kept unpolarised. Lower electronic states were searched for at both minima's structures, and not at the other points. The points take a looser SCF tolerance than the default, which moved a test's energy by under 0.2 meV. Where the carrier leaves its orbital on the defect, the difference of the two curves is extended as a straight line. Levels have Kumagai and Oba's correction (Phys. Rev. B 89, 195205), and count from that method's own band edges. The ions beyond the cell are added, as a second vibration that a point charge displaces, to the relaxation energies, Huang–Rhys factors, light, barriers and cross-sections. Cross-sections follow Alkauskas, Yan and Van de Walle (Phys. Rev. B 90, 075202), on each method's anharmonic curves. All take HSE06's electron–phonon coupling with the bands within 26 meV of the edge, uncorrected for the cell's charge, and a point charge's Sommerfeld factor at HSE06's harmonic mean mass. That analysis is by our own code. There is no spin–orbit coupling, dispersion term, vibrational entropy or narrowing of the gap by vibrations.", "lab_check": {"result": "This kind missed most of the marks that were set before it was compared with measurements. Only its levels passed. The figures are HSE06's, mostly for Si, Ge and GaN, and no gate oxide or silicon nitride was checked.", "levels": "Passed in HSE06 and DD-r²SCAN, and missed in the other two. 55 of 57 were found, and missed by 0.13 eV on average (10% of the gap), and by up to 0.67. DD-r²SCAN's missed by 0.13, HISS's by 0.18 and r²SCAN's by 0.28. Differences within a host missed by 0.14 eV, which is 90% of their mean size, though those over 0.2 eV had the right sign in 93% of pairs. The only three in oxides (Ga₂O₃ and ZnO) were all about 0.4 eV too shallow (34 to 71% of their depth). HSE06's gaps of GaN and AlN are 8% too narrow, and the other hybrids' 5 to 16% too wide. Oxides' gaps may be further off.", "relaxation_energies": "Missed. 20 were too large by 0.17 eV on average (53% of the measured mean), as an offset and not a factor, and the other hybrids' were larger still. In GaN about 0.07 eV of that comes from how the measured ones are defined. Changes within a host were good to 28%, and those over 0.1 eV had the right sign in 96% of pairs. Ten phonon energies were 37% too low, largely as they leave out the ions beyond the cell.", "light": "Missed. All 16 energies were too low, by 0.45 eV on average (17%; DD-r²SCAN's missed by 12% and HISS's by 11%) and by up to 1.3 in ZnO, though changes over 0.2 eV within a host all had the right sign. Ten widths in GaN were within 11% on average, but their order was unreliable.", "cross_sections": "Missed badly. 30 of 44 got a value. The 16 that release under three times their relaxation energy were off by a median factor of 10, and by up to 10⁵. The other 14 were off by a median factor of about 6,000, and by up to 10¹⁰ or more, nearly all too low, as were all 7 at attractive centres.", "barriers": "Missed. The cross-sections' own had a value for only 11, which missed by 0.02 eV on average, or as much as their size. Of the 16 classical barriers on the curves, 8 were under 0.1 eV, and the rest were 0.12 to 2.3 eV. So a high barrier or a small cross-section here doesn't show that the real capture is slow."}, "known_error": "A random sample, of 69 levels of 25 defects, was repeated in HSE06 in a cell about twice as large, at one k-point. In gaps over 2 eV the levels moved by 0.3% of the gap on average, the relaxation energies by 1.5% of their mean and the barriers by 5% of theirs. In narrower gaps those were 1.3%, 7% and 27%, the last mostly in a few cases. Cross-sections typically moved under twofold, but at worst by over 10⁵ (in Ge). By the later, fuller set of those repeats, about one in nine distances between the minima, and one in seven Huang–Rhys factors, moved by 10% or more. Searching 26 crossings in all coordinates changed their barriers by about 20% of their mean, and lowered 5 by over 0.1 eV. In a small cell, VASP's HSE06 repeated 172 sums of the two relaxation energies to 0.3% of their mean in the wider gaps, and to 0.5% in the narrower. In one more it ended in another electronic state, and was 55% higher. A barrier that rests on an extended curve is rough. Searching 61 defects again, with three times the random moves, found a lower state at 7 of their 183 stable charges (4%).", "definitions": "Q is the mass-weighted distance along the straight line from the higher charge's minimum (x = 0) to the lower's (x = 1). A charge's relaxation energy is its energy at the other's structure above its own minimum. Its phonon energy is from the cell's curvature along Q about that minimum, and its Huang–Rhys factor counts the phonons in its relaxation. A barrier on the curves is the least classical energy at which the two states meet, with the carrier at its band's edge. Tunnelling or a crossing off the line can make a real activation energy far lower, and a repulsive centre's field adds to it. Marcus's is (released − λ)²/4λ, for the mean relaxation energy λ, where the two are within twofold. A capture is inverted if it releases more than the final charge's relaxation energy. Light's energies are vertical ones, between the level and that band's edge. They're given where they lie in the gap and both charges keep the carrier on the defect, and don't show that it glows. A width is at half height, for a Gaussian. It takes one vibration along the line for all those in the cell, and so is narrower than they would give wherever soft and stiff ones both take part. A cross-section is for direct capture by many phonons alone, into one final structure, and is the coefficient over √(3kT/m), with the density-of-states mass. It leaves out capture through excited or hydrogen-like states, other vibrations, Auger capture and light, so a real one can be far larger. The carrier is taken to be in its band, though many oxides trap holes by themselves. A host's atom between the sites, with an empty site beside it, has sometimes just swung aside by about 1 Å, with its bonds whole. A small v is a vacancy.", "notes_with_values_in_HSE06_unless_they_name_another_method": ["Some of these results are doubtful; see the notes after them."], "band_gap_eV": {"HSE06": 3.14, "DD-r²SCAN": 3.5, "HISS": 3.68, "r²SCAN": 2.61}, "level_above_valence_band_eV": {"HSE06": 0.1, "DD-r²SCAN": 0.22, "HISS": 0.29, "r²SCAN": -0.14}, "distance_between_the_minima_u½Å": {"HSE06": 1.3, "DD-r²SCAN": 1.28, "HISS": 4.66, "r²SCAN": 1.14}, "longest_move_of_an_atom_Å": {"HSE06": 0.18, "DD-r²SCAN": 0.18, "HISS": 0.99, "r²SCAN": 0.15}, "part_of_each_relaxation_energy_from_ions_beyond_the_cell_eV": 0.09, "states": [{"charge": 2, "net_spin_μB": 1, "structure_in_HSE06": "One Si lies 0.60 Å from a 4-fold site of C, with 1 F at 1.64 Å, 4 Si at 2.15 to 2.65 Å and 2 C at 2.67 to 2.68 Å. One F lies between the sites, with 2 Si at 1.64 to 1.67 Å. Those two atoms are 1.64 Å apart.", "relaxation_energy_eV": {"HSE06": 0.36, "DD-r²SCAN": 0.36, "HISS": 0.51, "r²SCAN": 0.25}, "phonon_energy_meV": {"HSE06": 37, "DD-r²SCAN": 38, "HISS": 34, "r²SCAN": 37}, "Huang_Rhys_factor": {"HSE06": 8.0, "DD-r²SCAN": 7.9, "HISS": 13.0, "r²SCAN": 5.2}}, {"charge": 1, "net_spin_μB": 0, "structure_in_HSE06": "One Si lies 0.48 Å from a 4-fold site of C, with 1 F at 1.64 Å and 4 Si at 2.12 to 2.74 Å. One F lies between the sites, with 2 Si at 1.64 to 1.67 Å. Those two atoms are 1.64 Å apart.", "relaxation_energy_eV": {"HSE06": 0.41, "DD-r²SCAN": 0.42, "HISS": 0.6, "r²SCAN": 0.34}, "phonon_energy_meV": {"HSE06": 41, "DD-r²SCAN": 41, "HISS": 35, "r²SCAN": 41}, "Huang_Rhys_factor": {"HSE06": 8.7, "DD-r²SCAN": 8.6, "HISS": 15.0, "r²SCAN": 6.9}}], "electron_capture": {"reaction": "Si_C–F_i(+2) + e⁻ → Si_C–F_i(+1)", "centre": "attractive", "energy_released_eV": {"HSE06": 3.04, "DD-r²SCAN": 3.28, "HISS": 3.39, "r²SCAN": 2.75}, "barrier_on_the_curves_eV": {"HSE06": "over 2.5", "DD-r²SCAN": "over 2.5", "HISS": "over 2.5", "r²SCAN": "over 2.5"}, "Marcus's_barrier_eV": {"HSE06": "over 2.5", "DD-r²SCAN": "over 2.5", "HISS": "over 2.5", "r²SCAN": "over 2.5"}, "emitted_light_eV": {"HSE06": 2.63, "DD-r²SCAN": 2.86, "HISS": 2.79, "r²SCAN": 2.4}, "its_width_at_0_K_eV": {"HSE06": 0.37, "DD-r²SCAN": 0.37, "HISS": 0.27, "r²SCAN": 0.35}, "doubts_on_the_cross_section": "In HSE06 the capture releases over three times its relaxation energy, where one vibration gives far too little, and other routes usually take over. An attractive centre often captures much faster through its hydrogen-like states.", "direct_multiphonon_cross_section_at_300_K_cm²": {"HSE06": "under 1e-24", "DD-r²SCAN": "under 1e-24", "r²SCAN": "under 1e-24"}, "in_HSE06": {"coupling_eV_per_u½Å": 0.025, "coupling_taken_at": "Si_C–F_i(+2)", "Sommerfeld_factor_at_300_K": 19.0}}, "hole_capture": {"reaction": "Si_C–F_i(+1) + h⁺ → Si_C–F_i(+2)", "centre": "repulsive", "energy_released_eV": {"HSE06": 0.1, "DD-r²SCAN": 0.22, "HISS": 0.29, "r²SCAN": -0.14}, "barrier_on_the_curves_eV": {"HSE06": 0.05, "DD-r²SCAN": 0.01, "HISS": 0.08}, "Marcus's_barrier_eV": {"HSE06": 0.05, "DD-r²SCAN": 0.02, "HISS": 0.03, "r²SCAN": 0.16}, "absorbed_light_that_frees_the_carrier_eV": {"HSE06": 0.51, "DD-r²SCAN": 0.64, "HISS": 0.89, "r²SCAN": 0.2}, "direct_multiphonon_cross_section_at_300_K_cm²": {"HSE06": 1e-17, "DD-r²SCAN": 5.1e-17, "r²SCAN": 2e-20}, "its_range_among_the_hybrids_in_decades": 0.7, "in_HSE06": {"coupling_eV_per_u½Å": 0.064, "coupling_taken_at": "Si_C–F_i(+2)", "Sommerfeld_factor_at_300_K": 0.0028, "coefficient_at_300_K_cm³_per_s": 9.3e-11, "cross_section_cm²": {"150 K": 1.3e-18, "450 K": 2.7e-17}, "its_activation_energy_near_300_K_eV": 0.07}}, "agreement_between_methods": {"the_level_lies": {"in the gap's lower half": "HSE06, DD-r²SCAN and HISS", "outside the gap": "r²SCAN"}, "the_lower_barrier_on_the_curves_is": {"the hole's": "HSE06, DD-r²SCAN, HISS and r²SCAN"}, "the_electron's_capture_is": {"inverted": "HSE06, DD-r²SCAN, HISS and r²SCAN"}, "the_hole's_capture_is": {"not inverted": "HSE06, DD-r²SCAN, HISS and r²SCAN"}, "range_of_λ_among_the_hybrids_as_percent_of_its_mean": 38}, "atoms_in_HSE06": {"orbital_that_takes_the_carrier": "By Löwdin's projections at x = 0.5 and one k-point, which can make like atoms differ, it has 22% on Si1 (mostly p), 11% on Si5 (mostly p), 9% on C4 (mostly p), 7% on Si3 (mostly p) and 6% on C3 (mostly p), and 11% on the half of the atoms that is furthest from the defect.", "bonds_and_near_distances_that_change_most_Å_from_+2_to_+1": ["Si5–Si1 2.182 → 2.120", "Si8–C6 1.910 → 1.873", "Si3–Si1 2.149 → 2.120", "Si7–C5 1.900 → 1.871", "Si6–C4 1.897 → 1.870", "Si5–C7 1.829 → 1.855"], "columns": "atom | place at x = 0, in Å from the defect's middle | move to x = 1, in Å | moments at x = 0 and 1, in μB", "nearest_atoms": ["F1 | 0.04 0.23 -0.79 | -0.06 0.16 -0.06 | 0.03 0.00", "Si1 | -0.04 -0.23 0.79 | 0.01 0.00 -0.12 | 0.20 0.00", "Si2 | -0.02 -0.16 -2.40 | -0.01 0.01 -0.02 | 0.00 0.00", "Si3 | -1.89 -1.31 0.93 | 0.02 0.06 -0.01 | 0.08 0.00", "Si4 | -0.01 1.92 1.07 | -0.01 -0.03 0.00 | 0.01 0.00", "Si5 | 1.86 -1.30 0.95 | -0.04 0.05 -0.02 | 0.12 0.00", "C1 | 1.60 0.74 -2.48 | 0.01 0.00 0.00 | 0.00 0.00", "C2 | -1.63 0.73 -2.47 | -0.03 0.00 -0.02 | 0.00 0.00", "C3 | -1.58 -1.08 2.79 | -0.01 -0.01 0.01 | 0.06 0.00", "C4 | 1.54 -1.07 2.79 | 0.02 -0.01 0.02 | 0.09 0.00", "C5 | -3.14 -0.19 0.16 | -0.04 0.00 0.00 | 0.04 0.00", "C6 | 3.09 -0.18 0.17 | 0.05 0.00 0.00 | 0.05 0.00", "C7 | 1.55 -2.93 0.17 | 0.02 -0.01 0.01 | 0.03 0.00", "Si6 | 3.09 -0.15 3.38 | 0.00 -0.02 0.00 | 0.01 0.00", "Si7 | -4.69 -1.08 0.81 | -0.01 0.01 0.00 | 0.01 0.00", "Si8 | 4.65 -1.08 0.82 | 0.01 0.00 0.00 | 0.02 0.00"]}, "curves_in_HSE06": {"columns": "x | Q in u½Å | the cell's energy in eV above its own minimum, of Si_C–F_i(+2) | of Si_C–F_i(+1). Brackets mark a point that the curve leaves out, as one charge's electrons are changing their state there or before it, and a dash one that wasn't obtained.", "points": ["-3.10 | -4.02 | 2.562 | 4.577", "-2.24 | -2.91 | 1.388 | 3.054", "-1.46 | -1.90 | 0.598 | 1.845", "-0.71 | -0.92 | 0.142 | 0.923", "0.00 | 0.00 | 0.000 | 0.324", "0.25 | 0.32 | 0.017 | 0.184", "0.50 | 0.65 | 0.069 | 0.082", "0.75 | 0.97 | 0.154 | 0.021", "1.00 | 1.30 | 0.271 | 0.000", "1.65 | 2.14 | (0.532) | 0.144", "2.32 | 3.02 | – | 0.605", "3.01 | 3.91 | – | 1.402", "3.72 | 4.84 | – | 2.598"]}, "host_crystal": {"primitive_cell_Å": ["3.0779 0.0000 0.0000", "-1.5390 2.6655 0.0000", "0.0000 0.0000 10.0772"], "supercell_matrix": [[0, 4, 0], [2, -1, -1], [-5, -2, 0]], "nearest_image_Å": 12.3, "means_over_directions_in_r²SCAN": {"optical_permittivity": 6.64, "static_permittivity": 10.0, "mean_longitudinal_optical_phonon_meV": 121}, "masses_of_one_band_and_valley_in_HSE06": {"electron": {"density_of_states": 0.35, "harmonic_mean": 0.34}, "hole": {"density_of_states": 1.6, "harmonic_mean": 0.68}}}, "notes_on_the_results": {"notes_with_values_in_HSE06_unless_they_name_another_method": ["This Si_C–F_i(+2) lies 0.10 eV above the lowest that was found at that charge, and so is metastable. The level between the two charges' lowest states is at 0.20 eV from the valence band's edge.", "Si_C–F_i(+2) is never the lowest charge (a negative U), by at least 0.41 eV: +3 and +1 are equal at 0.62 eV from the valence band's edge.", "In HISS an atom ended over 0.25 Å from its start, so the values are for another structure than HSE06's.", "In HISS an atom moves by over 0.6 Å, so one straight vibration describes the change only roughly.", "In r²SCAN the level lies outside the gap, so one of the two charges would give up its carrier to a band."]}, "run_times": ["HSE06 relaxation and search for lower electronic states in our DFT code, 4 runs (161 atoms): 25 to 39 s each on one H100.", "HSE06 in our DFT code: both charges' relaxations, the points of both curves, and the searches for lower electronic states (161 atoms): 334 s on one H100.", "HSE06 relaxation of the perfect supercell, and band edges in the primitive cell, in our DFT code (160 atoms): 17 s on one H200.", "HSE06 electron–phonon couplings with the band edges in our DFT code (161 atoms): 120 s on one H100.", "DD-r²SCAN in our DFT code: both charges' relaxations, the points of both curves, and the searches for lower electronic states (161 atoms): 380 s on one H100.", "DD-r²SCAN relaxation of the perfect supercell, and band edges in the primitive cell, in our DFT code (160 atoms): 17 s on one H200.", "HISS in our DFT code: both charges' relaxations, the points of both curves, and the searches for lower electronic states (161 atoms): 436 s on one H100.", "HISS relaxation of the perfect supercell, and band edges in the primitive cell, in our DFT code (160 atoms): 24 s on one H200.", "r²SCAN in our DFT code: both charges' relaxations, the points of both curves, and the searches for lower electronic states (161 atoms): 1,384 s on 32 vCPUs (AMD EPYC 9755).", "r²SCAN relaxation of the perfect supercell, and band edges in the primitive cell, in our DFT code (160 atoms): 28 s on 32 vCPUs (AMD EPYC)."]}